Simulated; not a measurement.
{"formula": "Rb2LiAsO4", "space_group": "Cmc2_1", "property": "large polarons", "method": {"name": "r²SCAN, by Fröhlich's model and Feynman's solution of it, from the band masses, the Born charges and the vibrations at Γ", "program": "dft", "known_error": "In our tests on six simple semiconductors and halides, the electrons' coupling lay within 20% of the value that follows from measurements in five (listed by Devreese, arXiv:cond-mat/0004497) and was half of it in CuCl (whose measured phonon we took from memory), and holes, edges of d or f bands and compounds of Pb, Bi or Po weren't tested."}, "notes": ["Spin–orbit coupling is left out. Where an edge is made of the levels of As, other than s levels, it can change that carrier's mass severalfold, and the other values change with the mass.", "Masses are in electron masses, at the polar phonons' energy from each band edge, and α is the Fröhlich coupling. The model leaves out short-range forces, which can trap a carrier whatever its α.", "Here k is in the reciprocal vectors of the cell that is given.", "The remaining notes are on the crystal's structure and ground state.", "The gap in r²SCAN is typically 20 to 30% too narrow, by our tests."], "caution": "Some of these results are doubtful; see the notes after them.", "values": {"electron_frohlich_coupling": 3.64, "electron_polaron_binding_meV": 134, "electron_polaron_mass_m_e": 1.0, "hole_frohlich_coupling": 11.0, "hole_polaron_binding_meV": null, "hole_polaron_mass_m_e": null, "mean_longitudinal_polar_phonon_meV": 35}, "structure": {"cell": {"a": 5.803, "b": 11.713, "c": 7.876}, "sites": [["Rb", "4a", 0, 0.0583, 0], ["Rb", "4a", 0, 0.3962, 0.1483], ["Li", "4a", 0, 0.2039, 0.4192], ["As", "4a", 0, 0.3103, 0.7055], ["O", "4a", 0, 0.1666, 0.6732], ["O", "4a", 0, 0.3665, 0.5062], ["O", "8b", 0.2373, 0.355, 0.8107]], "relaxed_in": "r²SCAN", "starting_structure": "a measured one from the Crystallography Open Database"}, "ground_state": {"method": "r²SCAN", "program": "dft", "energy_above_hull_meV_per_atom": 0, "magnetic_order": "none"}, "notes_on_the_results": {"notes": ["ε∞ is 2.56 and ε₀ is 7.17, and 1/ε∞ − 1/ε₀, as a mean over directions, is 0.252. The longitudinal polar modes that screen most lie between 16 and 108 meV. One mean stands for them only roughly.", "Electrons, at Γ: the conductivity mass is 0.46, and α uses ⟨√m⟩² = 0.46. Summed over the polar modes, α is 3.64, and with a mean phonon of 35 meV the length √(ħ/2mω) is 15.3 Å. The polaron is bound by 134 meV, and its mass is 1.0.", "Holes, at the zone-boundary point k = (0, 1, 0): the conductivity mass is 3.6, and α uses ⟨√m⟩² = 4.2. Summed over the polar modes, α is 11.05, and with a mean phonon of 35 meV the length √(ħ/2mω) is 5.1 Å. The polaron is bound by 548 meV, and its mass is 1600. With the band's anisotropy, the coupling is taken to add to the polaron's mass as α = 13.32 would in a round band. By direction and band, the masses run from about 2.1 to 17 or more, so one mass stands for them only roughly. The polaron's binding and mass count as no value, since so strongly coupled a carrier may well trap itself and hop, which a large polaron's model doesn't describe. At Γ the valence bands are within 0.05 eV of this edge, which a parabola with that conductivity mass wouldn't be, so the holes' values are rough."]}, "run_times": {"this_property": ["r²SCAN DFPT Γ-point phonons, permittivity and Born charges with their ground state (16 atoms, 45 k-points, further k-points of its own for the field's response): 51 s on 16 vCPUs (Intel Xeon).", "r²SCAN single point with band energies, 2 runs (16 atoms, 45 k-points, bands at 56 k-points): 12 to 15 s each on 16 vCPUs (Intel Xeon).", "r²SCAN single point with band energies, 2 runs (16 atoms, 45 k-points, bands at 6 k-points): 16 s each on 4 vCPUs (Intel Xeon).", "Together these used 23 vCPU-minutes."]}}